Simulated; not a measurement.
{"material": "amorphous Si₅₇Al₁₆Mg₁₆Sr₁₁ oxide", "family": "silicate glasses and oxynitrides", "design": {"base": "Si", "second": "Al", "second_percent": 16, "third": "Mg", "third_percent": 16, "fourth": "Sr", "fourth_percent": 11, "nitrogen": 0}, "nominal_atomic_percent": {"Al": 6.04, "Mg": 6.04, "O": 62.26, "Si": 21.51, "Sr": 4.15}, "method": "One cell of this glass, which learned potentials quenched from the melt and DFT then relaxed. One cell's values scatter about the glass's. Springs kept the hot anions from pairing. So fast a quench leaves more disorder than a real glass has, and the composition may really crystallise or unmix. VASP then calculated the cells in r²SCAN+rVV10 at one k-point, without spin. A learned potential proposes how the ions follow a strain or a field, and directions in which it slides are pinned. That can leave one cell's modulus a fifth too high. The moduli are Voigt's averages, an upper bound. Neighbours are counted within 1.32 times the cation's usual distance to its three nearest anions, and their means are over the cations. The mean bond length averages each kind of bond's median. The formation energy is from the elements' crystals and molecules, with no correction. The electrons' responses are plain r²SCAN's. The spectrum is of independent electrons on a finer mesh, with the empty bands raised by HSE06's shift. Tauc's line is fitted where α is 30,000 to 200,000 per cm, and no gap is given where it ends well below the cells' lowest transitions. The index is at 633 nm, from ε∞ in a finite field, with that spectrum's dispersion.", "check_against_measurements": {"summary": "Against measurements on dense films and bulk glasses of oxides and oxynitrides, this method's mean error, and its root-mean-square error in a change, were: density 1% low and 5% (45 cases); Young's modulus 18% low and 21% (29 cases); index 1% high and 3% (34 cases); dielectric constant κ 3% low and 37% (76 cases); Tauc gap 13% low and 23% (31 cases, and 1 with no value). Over amorphous materials of all sorts, they were 1% high and 2% for 50 bond lengths, and 1% high and 13% for 53 coordination numbers. No formation energy or thermal conductivity was compared.", "properties": {"density": {"bar": "met", "least_change_taken_as_resolved": "12%"}, "Young's modulus": {"bar": "missed, with an error in a change of 21% (23% among films), against a bar of 11% and 64% for predicting no change", "least_change_taken_as_resolved": "26%"}, "refractive index": {"bar": "missed, with an error in a change of 4.1% among films, against a bar of 3.5% and 19% for predicting no change", "least_change_taken_as_resolved": "7%"}, "dielectric constant κ": {"bar": "missed, with an error in a change of 37% (45% among films), against a bar of 15% and 90% for predicting no change", "least_change_taken_as_resolved": "57%"}, "Tauc gap": {"bar": "missed, with an error in a change of 23%, against a bar of 9% and 39% for predicting no change", "least_change_taken_as_resolved": "26%"}, "mean bond length": {"bar": "missed, with an error in a change of 2.7% among films, against a bar of 2% and 22% for predicting no change", "least_change_taken_as_resolved": "4%"}, "mean coordination number": {"bar": "missed, with an error in a change of 13% (15% among films), against a bar of 10% and 69% for predicting no change", "least_change_taken_as_resolved": "17%"}}}, "atoms_in_the_cell": {"Al": 6, "Mg": 6, "O": 61, "Si": 21, "Sr": 4}, "density_g_per_cm3": 2.686, "youngs_modulus_gpa": 66.656, "mean_coordination": 4.541, "mean_bond_length_angstrom": 1.911, "formation_energy_ev_per_atom": -3.043, "static_dielectric_constant": 6.129, "refractive_index": 1.54, "tauc_gap_ev": 6.483, "bulk_modulus_gpa": 51.315, "shear_modulus_gpa": 25.966, "electronic_dielectric_constant": 2.341, "hse06_gap_between_levels_at_gamma_ev": 5.75, "failures": [], "structure_from_the_learned_potential": {"cubic_cell_side_angstrom": 11.128, "positions_angstrom": {"Al": [[8.868, 5.892, 3.323], [7.879, 4.602, 6.004], [6.538, 7.066, 7.528], [6.697, 10.692, 8.315], [6.804, 7.199, 4.459], [4.407, 6.215, 0.299]], "Mg": [[10.893, 2.768, 10.066], [1.019, 10.161, 2.556], [4.792, 8.352, 5.961], [9.634, 6.229, 0.355], [1.12, 9.99, 5.948], [5.627, 0.823, 3.685]], "O": [[6.836, 7.911, 6.031], [5.538, 7.371, 1.029], [2.15, 6.872, 8.207], [9.231, 7.373, 4.23], [3.817, 0.38, 2.861], [7.528, 5.53, 4.494], [6.948, 3.231, 6.325], [2.186, 1.485, 8.191], [4.12, 4.579, 3.401], [8.237, 2.852, 1.559], [8.135, 6.398, 1.716], [10.437, 10.89, 2.026], [2.603, 6.79, 3.712], [6.205, 2.092, 0.109], [9.555, 4.275, 6.062], [2.996, 4.012, 8.072], [0.167, 6.942, 0.875], [7.545, 0.803, 7.385], [3.515, 8.667, 8.885], [2.005, 9.01, 1.461], [2.743, 6.687, 0.629], [5.294, 1.289, 5.937], [1.213, 8.265, 10.172], [0.969, 9.469, 7.851], [6.601, 7.767, 9.101], [5.768, 2.734, 2.592], [5.417, 10.053, 7.231], [3.938, 0.595, 0.289], [4.238, 6.102, 9.709], [4.875, 4.681, 0.916], [5.799, 0.079, 9.66], [5.031, 6.886, 4.41], [2.656, 2.609, 5.849], [7.801, 5.768, 7.522], [8.147, 9.79, 8.999], [0.481, 7.206, 5.285], [4.292, 2.33, 9.532], [10.225, 9.529, 5.454], [9.644, 7.466, 6.953], [10.356, 5.279, 8.373], [1.571, 0.688, 1.484], [2.875, 8.241, 5.935], [3.264, 2.741, 1.728], [1.562, 9.281, 4.11], [7.81, 8.497, 0.297], [3.277, 5.209, 5.719], [6.929, 0.496, 2.155], [1.706, 3.117, 10.16], [10.711, 0.935, 10.66], [5.03, 10.058, 4.739], [10.462, 2.712, 8.162], [0.652, 0.741, 6.188], [3.074, 11.115, 6.234], [9.837, 4.64, 2.713], [0.905, 4.356, 6.61], [6.951, 8.281, 2.994], [7.466, 1.083, 4.716], [9.055, 7.183, 9.553], [10.814, 2.405, 1.71], [4.831, 6.851, 7.316], [10.012, 4.267, 0.077]], "Si": [[7.878, 8.416, 9.797], [9.261, 6.418, 8.081], [4.513, 3.704, 2.106], [5.075, 1.238, 10.442], [3.154, 1.124, 1.614], [2.483, 4.077, 6.526], [1.513, 7.781, 0.606], [3.789, 7.068, 8.527], [9.7, 3.554, 1.538], [10.162, 7.934, 5.461], [1.869, 8.496, 8.707], [6.936, 1.64, 6.117], [2.805, 2.703, 9.069], [10.596, 4.008, 7.243], [6.877, 1.98, 1.568], [2.094, 1.267, 6.582], [7.06, 7.629, 1.488], [1.886, 7.831, 4.761], [11.074, 0.919, 1.092], [4.683, 10.919, 6.071], [3.787, 5.829, 4.316]], "Sr": [[1.43, 5.436, 10.039], [4.147, 9.046, 2.627], [10.231, 0.144, 8.12], [8.627, 10.454, 3.583]]}}, "structure_relaxed_by_dft": {"cubic_cell_side_angstrom": 11.12, "positions_angstrom": {"Al": [[8.874, 5.876, 3.336], [7.867, 4.605, 6.006], [6.533, 7.063, 7.532], [6.699, 10.671, 8.296], [6.807, 7.203, 4.461], [4.41, 6.204, 0.297]], "Mg": [[10.868, 2.773, 10.057], [1.021, 10.161, 2.561], [4.799, 8.353, 5.948], [9.631, 6.205, 0.351], [1.108, 9.987, 5.955], [5.614, 0.816, 3.683]], "O": [[6.833, 7.907, 6.036], [5.552, 7.336, 1.04], [2.139, 6.879, 8.192], [9.227, 7.362, 4.237], [3.796, 0.373, 2.861], [7.518, 5.53, 4.495], [6.941, 3.231, 6.333], [2.19, 1.486, 8.17], [4.128, 4.59, 3.387], [8.233, 2.826, 1.58], [8.149, 6.394, 1.727], [10.426, 10.859, 2.008], [2.601, 6.796, 3.705], [6.216, 2.087, 0.1], [9.544, 4.289, 6.059], [2.998, 4.014, 8.06], [0.169, 6.919, 0.888], [7.546, 0.786, 7.363], [3.508, 8.673, 8.878], [2.004, 9.004, 1.471], [2.757, 6.684, 0.649], [5.291, 1.287, 5.928], [1.217, 8.245, 10.177], [0.956, 9.479, 7.858], [6.597, 7.758, 9.108], [5.753, 2.717, 2.582], [5.408, 10.038, 7.22], [3.945, 0.601, 0.288], [4.219, 6.105, 9.701], [4.873, 4.66, 0.893], [5.799, 0.085, 9.631], [5.036, 6.892, 4.405], [2.655, 2.613, 5.83], [7.796, 5.764, 7.525], [8.148, 9.782, 8.989], [0.483, 7.213, 5.298], [4.29, 2.337, 9.527], [10.205, 9.532, 5.464], [9.638, 7.467, 6.964], [10.356, 5.275, 8.376], [1.567, 0.679, 1.456], [2.882, 8.242, 5.934], [3.251, 2.738, 1.737], [1.547, 9.283, 4.121], [7.801, 8.507, 0.309], [3.285, 5.214, 5.711], [6.904, 0.47, 2.149], [1.696, 3.117, 10.145], [10.685, 0.936, 10.637], [5.03, 10.052, 4.725], [10.466, 2.714, 8.147], [0.643, 0.751, 6.166], [3.067, 11.109, 6.212], [9.833, 4.611, 2.741], [0.91, 4.369, 6.599], [6.953, 8.28, 2.998], [7.461, 1.098, 4.697], [9.051, 7.174, 9.562], [10.805, 2.379, 1.719], [4.828, 6.855, 7.311], [9.992, 4.249, 0.092]], "Si": [[7.879, 8.413, 9.8], [9.254, 6.412, 8.085], [4.507, 3.7, 2.099], [5.079, 1.24, 10.424], [3.143, 1.122, 1.605], [2.488, 4.081, 6.512], [1.514, 7.764, 0.623], [3.78, 7.074, 8.516], [9.694, 3.534, 1.556], [10.15, 7.934, 5.471], [1.859, 8.501, 8.709], [6.934, 1.642, 6.106], [2.802, 2.703, 9.057], [10.594, 4.016, 7.232], [6.871, 1.962, 1.568], [2.089, 1.271, 6.561], [7.07, 7.622, 1.498], [1.887, 7.832, 4.763], [11.06, 0.902, 1.077], [4.678, 10.91, 6.061], [3.79, 5.835, 4.306]], "Sr": [[1.44, 5.44, 10.021], [4.156, 9.037, 2.609], [10.199, 0.171, 8.094], [8.62, 10.449, 3.584]]}}, "run_times": ["melt and quench on the learned potential PET-MAD-S 1.6 (with VASP's single points, to correct its pressure), 6 runs (98 to 101 atoms): 2,470 to 3,075 s each on 4 vCPUs (Intel Xeon).", "r²SCAN+rVV10 relaxation in VASP, 6 runs (98 to 101 atoms): 201 to 512 s each on 16 vCPUs (AMD EPYC, Intel Xeon).", "r²SCAN response to a field in VASP, 4 runs (98 to 101 atoms): 703 to 1,437 s each on 16 vCPUs (AMD EPYC, Intel Xeon).", "r²SCAN+rVV10 force constants in VASP, 4 runs (98 to 101 atoms): 583 to 713 s each on 16 vCPUs (AMD EPYC).", "r²SCAN+rVV10 elastic constants in VASP, 5 runs (98 to 101 atoms): 542 to 965 s each on 16 vCPUs (AMD EPYC, Intel Xeon).", "HSE06 levels in VASP, 4 runs (98 to 101 atoms): 107 to 172 s each on 16 vCPUs (AMD EPYC, Intel Xeon).", "r²SCAN optical spectrum in VASP, 4 runs (98 to 101 atoms): 374 to 590 s each on 16 vCPUs (AMD EPYC, Intel Xeon).", "r²SCAN response to a field in VASP (again, by damped steps, as the Born charges had missed their sum rule) (98 atoms): 843 s on 16 vCPUs (Intel Xeon).", "r²SCAN+rVV10 elastic constants in VASP, with no result: 882 s on 16 vCPUs (AMD EPYC)."]}